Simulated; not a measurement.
{"formula": "BaPr2In2O7", "space_group": "P4_2/mnm", "property": "Bader charges", "method": {"name": "r²SCAN, with Bader's analysis of the density", "program": "our DFT code", "known_error": "In our tests on ten compounds of lanthanides with 4f in the core, our DFT code's charge on the lanthanide was 0.03 to 0.08 e higher than VASP's, and no other element's differed by more."}, "notes": ["A Bader charge is not an oxidation state: in a salt it's usually smaller, and in an alloy it also counts how the atoms share the space.", "Our own script averages the atoms' charges, and gives any maximum of the density on a bond between two like atoms of a non-metal or metalloid to those atoms.", "The remaining notes are on the crystal's structure and ground state.", "Pr is calculated as trivalent, with its 4f electrons held in the core, so their moment and levels are left out. Its PAW file is pslibrary's, regenerated with an added f projector that was set by agreement with VASP.", "Pr's filled 4f level can really lie above the anions' bands, and narrow the gap greatly.", "The gap in r²SCAN is usually too narrow, unless a real 4f level lies inside it."], "values": {"mean_charges_e": {"Ba": 1.57, "Pr": 2.18, "In": 1.93, "O": -1.4}, "mean_basin_volumes_Å3": {"Ba": 23.6, "Pr": 17.7, "In": 11.2, "O": 14.3}}, "structure": {"cell": {"a": 5.926, "c": 20.67}, "sites": [["Ba", "4f", 0.241, 0.241, 0], ["Pr", "8j", 0.2237, 0.2237, 0.1847], ["In", "8j", 0.2417, 0.2417, 0.398], ["O", "4e", 0, 0, 0.0913], ["O", "4e", 0, 0, 0.366], ["O", "4g", 0.2971, 0.7029, 0], ["O", "8h", 0, 0.5, 0.1153], ["O", "8j", 0.3165, 0.3165, 0.2898]], "relaxed_in": "r²SCAN", "starting_structure": "a calculated one from the Materials Project"}, "ground_state": {"method": "r²SCAN", "program": "our DFT code", "energy_above_hull_meV_per_atom": 0, "magnetic_order_without_4f_moments": "none"}, "run_times": {"this_property": ["Our DFT code, r²SCAN single point with Bader charges (48 atoms, 50 k-points): 34 s on 16 vCPUs (AMD EPYC)."]}}